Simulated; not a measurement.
{"formula": "TlGdSe2", "space_group": "R-3m", "property": "magnetic ordering temperature, exchange couplings and magnons", "method": {"name": "r²SCAN+rVV10 fit to collinear orders' energies, with a classical Monte Carlo", "program": "The DFT code and UppASD 6.0.2", "known_error": "Our tests had too few crystals with such spins to give its error."}, "notes": ["These values belong to the calculated collinear order, which may well not be the real one, and another order would have others.", "The couplings are from the energies of collinear orders, with the relaxed crystal held. 14 runs were made, in cells of up to 16 atoms. The k-meshes have 24 to 49 points.", "The model leaves out anisotropy, which can hold a collinear order against a small gain.", "The Curie–Weiss temperature is much rougher than an ordering temperature, and can have the wrong sign where couplings compete.", "A coupling's neighbours are the number of such pairs that an atom of its first site has, on average.", "With the same couplings, quantum spins S would have mean-field and Curie–Weiss temperatures (S + 1)/S times as large as these classical ones.", "The model leaves out the spins' dipolar energy, which matters where they order at a few kelvin.", "The values leave out spin–orbit coupling.", "The remaining notes are on the crystal's structure and ground state.", "The gap in r²SCAN+rVV10 is typically 20 to 30% too narrow, by our tests.", "r²SCAN+rVV10 can choose the wrong magnetic order, or give one to a crystal that really has none."], "caution": "Some of these results are doubtful; see the notes after them.", "values": {"neel_temperature_K": null, "mean_field_temperature_K": null, "curie_weiss_temperature_K": -17, "model_keeps_the_order": false, "magnon_bandwidth_meV": null, "mean_spins_with_what_they_induce_μB": {"Gd": 7.0}, "chief_couplings": [{"pair": "Gd–Gd", "distance_Å": 4.18, "neighbours": 6, "spins": "67% opposed", "J_meV": -0.66}, {"pair": "Gd–Gd", "distance_Å": 8.05, "neighbours": 6, "spins": "33% opposed", "J_meV": -0.08}]}, "structure": {"cell": {"a": 4.182, "c": 23.038}, "sites": [["Tl", "3a", 0, 0, 0], ["Gd", "3b", 0, 0, 0.5], ["Se", "6c", 0, 0, 0.236]], "relaxed_in": "r²SCAN+rVV10", "starting_structure": "a calculated one from the Materials Project"}, "ground_state": {"method": "r²SCAN+rVV10", "program": "dft", "energy_above_hull_meV_per_atom": 0, "magnetic_order": "antiferromagnetic"}, "notes_on_the_results": {"notes": ["They are fitted to E = −Σ J e·e over pairs of unit vectors, so a positive J favours parallel spins. There are 4 couplings, out to 8.4 Å, which take in those of longer bonds. Of the couplings, 2 are too small to tell from none, and taken as none. The fit misses the energies by 0.16 meV per spin, where those energies span 3.1 meV per spin. So large a misfit could hide weak couplings that matter, so the results are rough.", "All of one atom's couplings add up to: Gd +1.16 meV. In such a sum each counts as positive where it favours this order. In the model, parallel spins lie 2.8 meV per spin above this order, with the structure held.", "Cooled in UppASD, the model ends in a spiral or canted state, 0.41 meV per spin below this order. That gain is 41.8% of the cooled state's energy. In that state the Gd–Gd pairs at 4.18 Å that are parallel in this order have a mean cosine of −0.60, and the Gd–Gd pairs at 4.18 Å that are opposed in this order have a mean cosine of −0.45.", "In a classical Monte Carlo (UppASD) the cooled state orders at 2.9 K, against 7.6 K in mean field. Since that state isn't the collinear order that was calculated, neither of its temperatures is given as a value. In one direction the order has next to no stiffness, so the Monte Carlo's figure depends much on the shape of the sample that was simulated, and isn't given as a value.", "The remaining notes are on the crystal's structure and ground state.", "In rougher runs, whose k-points may differ, another magnetic order has nearly the lowest one's energy, and a gap in r²SCAN+rVV10 that is about 0.5 eV wider."]}, "run_times": {"this_property": ["r²SCAN+rVV10 single point, 6 runs (8 atoms, spin-polarised): from 10 s (49 k-points) to 16 s (36 k-points) on 4 vCPUs (AMD EPYC), summing to 76 s.", "r²SCAN+rVV10 single point, 8 runs (16 atoms, 24 k-points, spin-polarised): 7 to 11 s each on 16 vCPUs (AMD EPYC), summing to 69 s.", "UppASD, classical Heisenberg Monte Carlo temperature scan with the model's ground state (2 spins and 12 couplings per cell, supercells of some thousands of spins): 24 s on 16 vCPUs (AMD EPYC).", "Together these used 30 vCPU-minutes."]}}